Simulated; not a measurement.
{"formula": "Cs3PbCd2Br9", "space_group": "P-3m1", "property": "orbital make-up of the electronic states", "method": {"name": "r²SCAN+rVV10, with Löwdin's projections of the states", "program": "our DFT code", "known_error": "In our tests on 61 crystals, our DFT code and VASP agreed within 0.05 eV on a centre and 1 point on a share nine times in ten, but another choice of orbitals often changes a share by 10 to 60% of itself, and typically moves a centre by 0.1 eV, or by 0.3 for an early metal's d and 0.7 for a metal's p."}, "notes": ["Our DFT code projects the states on free atoms' orbitals, made orthogonal by Löwdin's method, and our own script averages over energy, so counts and shares are approximate.", "A shell's centre is the mean energy of the middle 80% of its filled states, over all its element's atoms, and its marks are the means around their 10% and 90% points. Its count includes its share of the bonds, so a formally empty shell has one too.", "In our tests against measurement (in arXiv:1505.05245 and arXiv:2007.11150), r²SCAN put the d states of Zn and Cd 1.6 to 3.2 eV too high.", "Energies are from the valence-band top, and states are counted down to −17 eV. A shell may have gaps between its marks, so its centre is a mean and needn't be a level. Weight in a distant band can pull a mark far out, and the centre too.", "The shares of the highest filled and the lowest empty state are means over any states that are degenerate with them. Those within 0.3 eV can differ, since a flatter band nearby can outweigh that state.", "The empty d shell of Cs isn't projected on, so the other atoms' shares take in part of that weight.", "These states are calculated without spin–orbit coupling, which would split Br 4p, Cs 5p and Pb 6p.", "The remaining notes are on the crystal's structure and ground state.", "With spin–orbit coupling a gap in r²SCAN+rVV10 is usually too narrow, so it needn't be nearer the real one than the gap without."], "caution": "Some of these results are doubtful; see the notes after them.", "structure": {"cell": {"a": 7.935, "c": 9.747}, "sites": [["Cs", "1a", 0, 0, 0], ["Cs", "2d", "1/3", "2/3", 0.3298], ["Pb", "1b", 0, 0, 0.5], ["Cd", "2d", "1/3", "2/3", 0.8428], ["Br", "3e", 0.5, 0, 0], ["Br", "6i", 0.1727, 0.8273, 0.6767]], "relaxed_in": "r²SCAN+rVV10", "starting_structure": "a calculated one from the Alexandria database"}, "values": {"filled_shells": {"Cs 5p": {"electrons_per_atom": 6.0, "centre_eV": -7.29, "lower_mark_eV": -7.3, "upper_mark_eV": -7.2}, "Pb 6s": {"electrons_per_atom": 1.9, "centre_eV": -6.52, "lower_mark_eV": -9.0, "upper_mark_eV": -0.6}, "Pb 6p": {"electrons_per_atom": 1.4, "centre_eV": null, "lower_mark_eV": null, "upper_mark_eV": -1.7}, "Cd 4d": {"electrons_per_atom": 10.0, "centre_eV": -7.82, "lower_mark_eV": -8.1, "upper_mark_eV": -7.6}, "Br 4p": {"electrons_per_atom": 5.6, "centre_eV": -1.78, "lower_mark_eV": -3.6, "upper_mark_eV": -0.9}}, "shares_within_0.3_eV_of_the_valence_band_top_percent": {"Br 4p": 77, "Pb 6s": 17, "Cd 4d": 3, "the rest": 2}, "shares_within_0.3_eV_of_the_conduction_band_bottom_percent": {"Pb 6p": 19, "Br 4p": 11, "the rest": 69}, "shares_of_the_highest_filled_state_percent": {"Br 4p": 78, "Pb 6s": 17, "Cd 4d": 4, "the rest": 1}, "shares_of_the_lowest_empty_state_percent": {"Pb 6p": 21, "Br 4p": 8, "the rest": 71}}, "ground_state": {"method": "r²SCAN+rVV10", "program": "our DFT code", "energy_above_hull_meV_per_atom": 19, "magnetic_order": "none"}, "notes_on_the_results": {"notes": ["Part of Pb 6p lies far down, among the s bands, which pull its lower mark down to −14.2 eV, and can pull its centre too, which comes out at −4.76 eV, so neither is given as a value.", "The highest energy at which Cs 5p holds most of the states is −7.18 eV, with no empty range between that and the next filled states.", "The rest of the states lies in shells that aren't named, such as most elements' outer s, or in no orbital, as between the atoms. At the conduction-band bottom it is so large that the named shells are a poor description. Most metals' empty p shells aren't projected on, so their neighbours' counts and shares take in part of that weight.", "The remaining notes are on the crystal's structure and ground state.", "Spin–orbit coupling narrows the gap in r²SCAN+rVV10 little, if at all. In our tests on such compounds of Pb, Bi or Po, that gap was typically 20 to 30% narrower than HSE06's, which may itself be too wide."]}, "run_times": {"this_property": ["Our DFT code, r²SCAN+rVV10 single point with density of states (15 atoms, 48 k-points, 384-point k-mesh for the density of states): 13 s on 16 vCPUs (AMD EPYC)."]}}